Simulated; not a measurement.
{"step": "CH3NH2* → CH3* + NH2*", "face": "ε-TaN(10-11)", "about": "Part of a network of reactions for the thermal atomic layer deposition of TaN on itself. The slab was cut from the crystal at rev-vdW-DF2's lattice (a = 5.210, c = 2.913 Å), and is 9.2 Å thick, with its lowest 58% of atoms held and N outermost. In rev-vdW-DF2 it had the lowest surface energy of 12 endings with the film's own formula, of 4 low-index faces that aren't polar, each in its smallest cell. In rev-vdW-DF2's tests of this slab with Cl, CO and an adatom, a finer k-mesh than the energies' moved an energy of adsorption by up to 0.02 eV (0.7%), a wider cell (where the site was the same) by 0.006 eV (0.3%), and more held layers by 0.03 eV (1.1%), where the percentages are of those energies' mean size. Vibrations are taken on a rigid slab, so by the reduced mass the stretch of a bond to one of its N, other than H's, can be a quarter or more too low. The film is taken to be this form of the crystal, though it may grow in another, or be amorphous.", "method": "Plane-wave PAW DFT in our DFT code. rev-vdW-DF2 made the structures and vibrations, from starts that learned potentials proposed, and r²SCAN+rVV10, optB88-vdW and RPBE are single points on those structures. optB88-vdW is close kin to rev-vdW-DF2, so their agreement shows little, and RPBE has no dispersion, so it binds large fragments too weakly. A star marks what is adsorbed. Each fragment is alone in its cell on a clean face, where a film that grows is crowded and rough. Energies are electronic, with no zero-point energy unless they say so. The slab is Ta48N48, with its lowest 56 atoms held, in a cell of 1.12 nm² by 25 Å, with a dipole correction. Its k-mesh is 2×2 shifted for structures and 3×3 shifted for energies, which are extrapolated from a Gaussian smearing of 0.2 eV. Each energy had a search for lower electronic states. rev-vdW-DF2's also tested for a magnet, and the other methods have spin only where it found one. Wavenumbers are with the slab held still, so by the reduced mass the stretch of a bond to one of its atoms is too low, by up to about half where that atom is much the lighter. Reactants and products are each at their lowest found, and apart, from runs that aren't among those timed here. Free molecules and solids were relaxed in rev-vdW-DF2 too, in cells and meshes of their own, and each method has one cutoff for them and the slab. Atoms count as bonded within 1.22 times the sum of their covalent radii plus 0.1 Å, and hollows of different stacking aren't told apart.", "search": "The learned potential PET-MAD began 18 scans and 40 guesses with the bonds half made, and refined the lowest, which it also tried at 24 other places. Another learned potential climbed from 32 copies of the lowest tops. DFT tried 4 of the lowest paths, and a lower one may exist. Moves between sites and conformers are taken to be faster than the step. One calculator jumped between all these structures, which is the likely cause of any warning on its trajectory's energy.", "known_errors": ["Against 15 barriers of small molecules on Ru, Rh, Ir and NiAl, derived from measurements (three are those of functionals that match molecular beams, one of them RPBE), the mean absolute error was 0.41 eV (46% of the mean size) in rev-vdW-DF2, 0.50 (55%) in r²SCAN+rVV10, 0.35 (39%) in optB88-vdW and 0.16 (18%) in RPBE. On average rev-vdW-DF2 put the 7 from the gas 0.56 eV (77%) too low, the 5 splittings on the surface 0.29 eV (31%) too low and the 3 recombinations 0.28 eV (22%) too high. In rev-vdW-DF2, 29 differences between them of over 0.2 eV (0.87 on average) were 58% off, and 86% had the right sign. So rev-vdW-DF2 missed our pass mark (0.2 eV and 25%, with differences under 50% off and 85% right in sign). RPBE met it. Trends between faces are barely tested. No measured case had a halogen, a precursor or a large ligand, or was on Mo or a silicide.", "A random 162 steps were searched again on PET-MAD alone, about three times as hard and from another seed. In rev-vdW-DF2 its top was over 0.1 eV lower (about 14% of a typical barrier) in 24, and that much higher in 11. Only 10 of the lower ones were converged saddles that lead to the products, and those were at most 0.5 eV lower.", "As a test of the program alone, VASP made r²SCAN+rVV10 single points on the same structures for 1099 steps of smaller fragments without spin. Its barriers differed from our DFT code's by a mean 0.004 eV (0.6% of their mean size), and by at most 0.03."], "outcome": "The top is a saddle that was converged on DFT's forces, with a negative curvature along its mode. DFT relaxations from its two sides gave the structures before and after it. Those could stop at 0.05 eV/Å, so either may be a shelf and no true minimum.", "top_above_the_reactants_eV": {"rev-vdW-DF2": 1.63, "r²SCAN+rVV10": 1.72, "optB88-vdW": 1.64, "RPBE": 1.85, "range": "0.22 eV, 13% of their mean size (0.09 eV without RPBE)"}, "top_above_the_free_molecule_eV": {"rev-vdW-DF2": -0.25, "r²SCAN+rVV10": -0.32, "optB88-vdW": -0.3, "RPBE": 0.6, "range": "0.92 eV, 250% of their mean size (0.07 eV without RPBE)", "signs": "differ, but only by RPBE's"}, "reaction_energy_eV": {"rev-vdW-DF2": -1.4, "r²SCAN+rVV10": -1.59, "optB88-vdW": -1.48, "RPBE": -1.31, "range": "0.28 eV, 19% of their mean size (0.19 eV without RPBE)", "signs": "agree"}, "rates": {"about": "By transition-state theory, at kT/h over the highest in free energy of the top and the two sides, with no tunnelling, diffusion or count of equivalent paths. Where two fragments meet, a constant is per site, and is to be multiplied by both coverages. The adsorbate's atoms vibrate harmonically on a rigid slab, with imaginary modes and those under 50 cm⁻¹ raised to that, which understates the entropy of what is loosely bound.", "°C": [200, 300, 400], "forward": {"rev-vdW-DF2_zero_point_change_to_the_top_eV": -0.16, "rev-vdW-DF2_prefactor_over_the_top_at_300_°C_per_s": "2.5e+12", "log10_rate_constant_per_s": {"rev-vdW-DF2": [-3.3, -0.5, 1.5], "r²SCAN+rVV10": [-4.3, -1.3, 0.8], "optB88-vdW": [-3.4, -0.6, 1.4], "RPBE": [-5.7, -2.5, -0.2], "range": [2.4, 2.0, 1.7], "range_without_RPBE": [1.0, 0.8, 0.7]}}, "backward": {"rev-vdW-DF2_zero_point_change_to_the_top_eV": 0.01, "rev-vdW-DF2_prefactor_over_the_top_at_300_°C_per_s": "5.7e+12", "log10_rate_constant_per_s": {"rev-vdW-DF2": [-19.6, -13.9, -10.0], "r²SCAN+rVV10": [-22.6, -16.4, -12.1], "optB88-vdW": [-20.5, -14.7, -10.6], "RPBE": [-21.0, -15.1, -10.9], "range": [3.0, 2.5, 2.1], "range_without_RPBE": [3.0, 2.5, 2.1]}}, "from_the_gas": {"about": "Of an ideal gas that is trapped at every collision, and then either leaves or takes this step, on 15 sites a nm².", "collisions_per_site_and_s_at_10_Pa": [14000.0, 13000.0, 12000.0], "log10_chance_per_collision": {"rev-vdW-DF2": [-0.8, -1.3, -1.5], "r²SCAN+rVV10": [-0.3, -0.7, -1.0], "optB88-vdW": [-0.5, -0.9, -1.2], "RPBE": [-9.9, -8.7, -7.9], "range": [9.6, 8.0, 6.9], "range_without_RPBE": [0.5, 0.6, 0.5]}}}, "in_rev-vdW-DF2": {"apart": {"CH3NH2*": "N to 1 Ta", "CH3*": "C to 1 Ta", "NH2*": "N to 2 Ta"}, "along_the_path": {"before": {"eV_against_the_top_on_the_structures_mesh": -1.62, "parting_C1–N5_Å": 1.49, "bonded": "N to 1 Ta"}, "top": {"eV_against_the_top_on_the_structures_mesh": 0.0, "parting_C1–N5_Å": 1.96, "bonded": "C to 1 Ta; H to 1 Ta; N to 2 Ta"}, "after": {"eV_against_the_top_on_the_structures_mesh": -2.05, "parting_C1–N5_Å": 2.76, "bonded": "C to 1 Ta; N to 2 Ta"}}, "at_the_top": {"bonds_to_the_slab_Å": {"C1–Ta(s)": [2.47], "H4–Ta(s)": [2.24], "N5–Ta(s)": [2.25, 2.6]}, "own_bonds_Å": {"C1–H2": 1.09, "C1–H3": 1.09, "C1–H4": 1.13, "N5–H6": 1.03, "N5–H7": 1.02}, "bader_charge_e": -0.29, "bader_charges_e": {"C1": -0.14, "H2": 0.05, "H3": 0.06, "H4": 0.02, "N5": -1.08, "H6": 0.41, "H7": 0.38}, "work_function_eV": {"clean": 4.28, "with_it": 3.62}, "d_band_centre_of_the_bonded_atoms_when_clean_eV": 0.88, "largest_move_of_a_slab_atom_Å": 0.12, "wavenumbers_cm-1": "667i 91 127 186 214 299 389 572 703 793 812 912 1153 1310 1397 1468 2599 3046 3136 3281 3446", "structure_Å": "C1 0.00 0.00 1.90; H2 -0.93 0.10 2.46; H3 0.89 -0.20 2.50; H4 0.11 0.92 1.25; N5 -0.49 -1.71 1.07; H6 -1.48 -1.63 1.36; H7 0.01 -2.38 1.67; Ta(s) 0.56 -0.45 -0.47; Ta(s) -1.62 -3.05 -0.85"}}, "notes": ["No barrier was sought between the gas and its adsorbed state."], "run_times": ["a search for a fragment's poses with the learned potential PET-MAD (103 atoms): 182 s on 16 vCPUs (AMD EPYC).", "a search for a step's saddles with the learned potential PET-MAD (103 atoms): 1,078 s on 16 vCPUs (AMD EPYC).", "rev-vdW-DF2 search for a saddle and its ends in our DFT code, with the learned potential PET-MAD choosing the steps, 2 runs (103 atoms): 996 to 2,356 s each on 16 vCPUs (AMD EPYC, Intel Xeon).", "rev-vdW-DF2 relaxation of a slab in our DFT code (96 atoms): 72 s on 16 vCPUs (AMD EPYC).", "rev-vdW-DF2 single point on a slab in our DFT code, with a search for lower electronic states, 3 runs (96 to 103 atoms): 51 to 1,028 s each on 16 vCPUs (AMD EPYC, Intel Xeon).", "r²SCAN+rVV10 single point on a slab in our DFT code, with a search for lower electronic states, 2 runs (96 to 103 atoms): 514 to 1,322 s each on 16 vCPUs (Intel Xeon).", "optB88-vdW single point on a slab in our DFT code, with a search for lower electronic states, 2 runs (96 to 103 atoms): 78 to 97 s each on 16 vCPUs (AMD EPYC).", "RPBE single point on a slab in our DFT code, with a search for lower electronic states, 2 runs (96 to 103 atoms): 97 to 153 s each on 16 vCPUs (Intel Xeon).", "searches for saddles and their ends with a learned potential, and not DFT (103 atoms): 32 s on one shared H100.", "rev-vdW-DF2 force constants of an adsorbate by finite differences in our DFT code, 2 runs (103 atoms): 461 to 629 s each on 16 vCPUs (AMD EPYC)."]}